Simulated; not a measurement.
{"formula": "NaTaN2", "space_group": "R-3m", "property": "electronic permittivity and Born charges", "method": {"name": "HSE06 perturbation theory, with the ions held, on the structure from r²SCAN", "program": "dft", "known_error": "In our tests of HSE06 on 19 crystals without moments, the electronic permittivity was typically 2% from the measured one, and at worst 35% too low."}, "notes": ["The indices and the reflectance, at normal incidence, hold well below the gap and above the vibrations, and the polarisability is by Clausius and Mossotti's relation. A single permittivity is a mean over directions, and the single index and the reflectance follow from the mean electronic permittivity. The principal indices are listed lowest first, and the birefringence is their spread.", "Tensors have x along a and y in the plane of a and b, and a Born tensor is that of the atom at its site's listed position, with a row for each direction of the field.", "The values leave out spin–orbit coupling.", "The remaining notes are on the crystal's structure and ground state.", "The gap in r²SCAN is typically 20 to 30% too narrow, by our tests."], "caution": "Some of these results are doubtful; see the notes after them.", "structure": {"cell": {"a": 3.121, "c": 16.905}, "sites": [["Na", "3a", 0, 0, 0], ["Ta", "3b", 0, 0, 0.5], ["N", "6c", 0, 0, 0.231]], "relaxed_in": "r²SCAN", "starting_structure": "a calculated one from the Materials Project"}, "values": {"electronic_permittivity": 7.02, "refractive_index": 2.65, "principal_refractive_indices": [1.967, 2.932, 2.932], "birefringence": 0.965, "reflectance_below_the_gap": 0.204, "electronic_polarisability_Å3_per_formula_unit": 7.58, "electronic_permittivity_tensor": [[8.6, 0, 0], [0, 8.6, 0], [0, 0, 3.87]], "born_charges_e": [{"site": "Na", "mean": 1.16, "tensor": [[0.92, 0, 0], [0, 0.92, 0], [0, 0, 1.65]]}, {"site": "Ta", "mean": 6.46, "tensor": [[8.6, 0, 0], [0, 8.6, 0], [0, 0, 2.19]]}, {"site": "N", "mean": -3.81, "tensor": [[-4.76, 0, 0], [0, -4.76, 0], [0, 0, -1.92]]}]}, "ground_state": {"method": "r²SCAN", "program": "dft", "energy_above_hull_meV_per_atom": 0, "magnetic_order": "none"}, "notes_on_the_results": {"notes": ["The structure's stability wasn't tested in HSE06. In r²SCAN a vibration at Γ is imaginary, at 56i cm⁻¹.", "The remaining notes are on the crystal's structure and ground state.", "Learned potentials relaxed some other structures of this formula and put them higher, and DFT didn't calculate them, so one may still be lower."]}, "run_times": {"this_property": ["HSE06 single point (4 atoms, 108 k-points): 6 s on 16 vCPUs (Intel Xeon).", "HSE06 DFPT permittivity and Born charges with their ground state (4 atoms, 108 k-points, 1,176-point k-mesh for the field's response in a reduced basis, 2,592-point k-mesh for the sum of the electric susceptibility, 48-point k-mesh for the exact exchange in that response): 4.0 min on 16 vCPUs (Intel Xeon).", "Together these used 66 vCPU-minutes."]}}